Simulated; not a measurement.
{"material": "amorphous Zn₇₁Sn₂₂In₇ oxide", "family": "amorphous oxide semiconductors", "design": {"base": "Zn", "second": "In", "second_percent": 7, "third": "Sn", "third_percent": 22, "fourth": null, "fourth_percent": 0}, "nominal_atomic_percent": {"In": 3.1, "O": 55.65, "Sn": 9.76, "Zn": 31.49}, "method": "One cell of this glass, which learned potentials quenched from the melt and DFT then relaxed. One cell's values scatter about the glass's. Springs kept the hot anions from pairing. So fast a quench leaves more disorder than a real glass has, and the composition may really crystallise or unmix. VASP then calculated the cells in r²SCAN+rVV10 at one k-point, without spin. A cell counts as relaxed if no force is over 0.15 eV/Å. A learned potential proposes how the ions follow a strain or a field, and directions in which it slides are pinned. That can leave one cell's modulus a fifth too high. The moduli are Voigt's averages, an upper bound. Neighbours are counted within 1.32 times the cation's usual distance to its three nearest anions, and their means are over the cations. The mean bond length averages each kind of bond's median. The formation energy is from the elements' crystals and molecules, whose runs had their own cutoff and k-meshes, with no correction. The electrons' responses are plain r²SCAN's. ε∞ is from our DFT code, by perturbation theory on a 3×3×3 mesh, with the cells as VASP had relaxed them. The ions' part of κ is VASP's, with Born charges from a finite field at one k-point. The spectrum is VASP's, of independent electrons on a 3×3×3 mesh, with the empty bands raised by HSE06's shift. Tauc's line is fitted where α is 30,000 to 200,000 per cm, and no gap is given where it ends well below the cells' lowest transitions. The index is at 633 nm, from our DFT code's ε∞, with that spectrum's dispersion.", "check_against_measurements": {"summary": "Against measurements on dense films and bulk glasses of oxides and oxynitrides, this method's mean error, and its root-mean-square error in a change, were: density 1% low and 5% (45 cases); Young's modulus 18% low and 21% (29 cases); index 1% high and 3% (34 cases); dielectric constant κ 3% low and 37% (76 cases); Tauc gap 13% low and 23% (31 cases, and 1 with no value). Over amorphous materials of all sorts, they were 1% high and 2% for 50 bond lengths, and 1% high and 13% for 53 coordination numbers. No formation energy or thermal conductivity was compared. Those cases had ε∞ from VASP's finite field at one k-point, so the index and κ with our DFT code's ε∞ haven't been compared with measurements.", "properties": {"density": {"bar": "met", "least_change_taken_as_resolved": "12%"}, "Young's modulus": {"bar": "missed, with an error in a change of 21% (23% among films), against a bar of 11% and 64% for predicting no change", "least_change_taken_as_resolved": "26%"}, "refractive index": {"bar": "missed, with an error in a change of 4.1% among films, against a bar of 3.5% and 19% for predicting no change", "least_change_taken_as_resolved": "7%"}, "dielectric constant κ": {"bar": "missed, with an error in a change of 37% (45% among films), against a bar of 15% and 90% for predicting no change", "least_change_taken_as_resolved": "57%"}, "mean bond length": {"bar": "missed, with an error in a change of 2.7% among films, against a bar of 2% and 22% for predicting no change", "least_change_taken_as_resolved": "4%"}, "mean coordination number": {"bar": "missed, with an error in a change of 13% (15% among films), against a bar of 10% and 69% for predicting no change", "least_change_taken_as_resolved": "17%"}}}, "atoms_in_the_cell": {"In": 4, "O": 58, "Sn": 10, "Zn": 32}, "density_g_per_cm3": 6.222, "youngs_modulus_gpa": 123.469, "mean_coordination": 4.848, "mean_bond_length_angstrom": 2.043, "formation_energy_ev_per_atom": -1.648, "static_dielectric_constant": 15.033, "refractive_index": 2.173, "bulk_modulus_gpa": 121.723, "shear_modulus_gpa": 46.384, "electronic_dielectric_constant": 4.421, "hse06_gap_between_levels_at_gamma_ev": 2.162, "failures": [], "structure_from_the_learned_potential": {"cubic_cell_side_angstrom": 10.78, "positions_angstrom": {"In": [[10.538, 5.09, 0.539], [9.137, 8.142, 10.122], [2.205, 0.602, 4.925], [9.834, 5.505, 5.66]], "O": [[3.864, 4.412, 2.875], [2.152, 9.22, 0.774], [5.644, 6.682, 0.077], [5.918, 1.631, 1.597], [10.74, 6.645, 9.872], [6.236, 0.44, 4.125], [2.735, 5.704, 8.208], [2.91, 2.873, 8.208], [0.842, 2.127, 5.528], [2.872, 4.477, 5.36], [9.748, 8.971, 1.158], [5.491, 8.698, 4.973], [10.514, 7.371, 6.789], [3.181, 1.344, 1.29], [6.577, 4.476, 1.313], [5.388, 1.512, 9.154], [3.612, 0.126, 6.555], [3.154, 10.042, 3.562], [7.931, 8.111, 6.087], [8.672, 6.494, 0.95], [3.151, 7.76, 5.828], [0.551, 0.674, 3.292], [8.106, 8.903, 3.327], [3.946, 4.272, 0.349], [6.663, 3.571, 3.991], [3.977, 1.841, 4.198], [3.164, 6.876, 2.718], [8.947, 4.109, 10.122], [1.367, 3.526, 2.917], [5.199, 5.71, 5.267], [8.022, 1.274, 10.359], [5.285, 7.339, 7.674], [7.85, 5.373, 6.299], [8.999, 10.688, 5.689], [6.248, 10.394, 6.811], [0.21, 4.72, 7.414], [8.25, 2.6, 7.348], [8.752, 6.139, 3.8], [1.94, 8.346, 8.346], [0.342, 8.571, 3.604], [10.532, 1.826, 8.307], [1.297, 3.737, 10.634], [9.397, 3.413, 4.954], [5.432, 9.797, 1.543], [0.509, 6.221, 2.127], [7.814, 6.819, 9.103], [5.457, 2.946, 6.34], [9.906, 9.589, 8.71], [10.7, 1.079, 0.376], [4.473, 9.553, 8.852], [0.93, 9.95, 6.005], [5.964, 6.763, 2.92], [1.996, 0.313, 9.313], [9.57, 3.775, 2.032], [8.91, 1.356, 2.677], [7.174, 9.387, 9.98], [0.863, 6.138, 4.884], [6.199, 4.029, 9.375]], "Sn": [[7.261, 9.716, 5.062], [4.469, 0.475, 2.612], [7.338, 5.421, 10.44], [4.662, 3.802, 4.641], [9.676, 7.506, 2.585], [4.838, 5.68, 1.619], [0.951, 6.604, 8.184], [10.494, 2.539, 3.538], [1.948, 5.357, 3.48], [4.482, 9.026, 6.778]], "Zn": [[9.661, 0.531, 9.522], [5.437, 2.938, 0.263], [10.396, 10.157, 4.479], [1.03, 10.031, 7.957], [2.112, 8.639, 2.545], [5.731, 8.053, 9.533], [10.009, 10.704, 1.859], [7.942, 4.643, 2.772], [3.641, 0.832, 8.476], [2.581, 3.144, 1.423], [4.848, 3.272, 8.133], [3.875, 6.066, 6.699], [5.23, 1.07, 5.779], [6.496, 8.485, 2.321], [7.274, 2.409, 8.953], [2.864, 9.009, 9.877], [7.145, 1.878, 3.145], [9.664, 3.653, 8.356], [1.719, 3.537, 6.651], [7.44, 3.518, 5.867], [6.733, 0.071, 0.522], [1.718, 0.274, 0.628], [2.822, 4.431, 9.578], [1.235, 2.148, 9.476], [7.108, 6.806, 7.323], [9.412, 8.991, 6.951], [1.227, 8.021, 5.464], [9.119, 2.387, 0.754], [9.814, 1.671, 6.433], [6.998, 6.468, 4.741], [6.343, 10.597, 8.709], [4.364, 7.344, 4.214]]}}, "structure_relaxed_by_dft": {"cubic_cell_side_angstrom": 10.759, "positions_angstrom": {"In": [[10.523, 5.084, 0.539], [9.114, 8.139, 10.101], [2.207, 0.607, 4.917], [9.814, 5.501, 5.65]], "O": [[3.855, 4.386, 2.864], [2.133, 9.185, 0.775], [5.635, 6.682, 0.093], [5.913, 1.625, 1.6], [10.717, 6.64, 9.855], [6.219, 0.448, 4.116], [2.726, 5.689, 8.186], [2.906, 2.866, 8.204], [0.843, 2.121, 5.521], [2.865, 4.465, 5.354], [9.752, 8.956, 1.148], [5.461, 8.696, 4.967], [10.476, 7.36, 6.772], [3.185, 1.332, 1.278], [6.567, 4.454, 1.303], [5.376, 1.523, 9.183], [3.598, 0.133, 6.552], [3.148, 10.018, 3.557], [7.896, 8.071, 6.044], [8.65, 6.489, 0.954], [3.137, 7.743, 5.809], [0.562, 0.676, 3.275], [8.086, 8.885, 3.298], [3.948, 4.256, 0.338], [6.645, 3.57, 3.98], [3.958, 1.838, 4.19], [3.169, 6.855, 2.705], [8.935, 4.102, 10.098], [1.361, 3.521, 2.906], [5.189, 5.695, 5.255], [8.006, 1.278, 10.34], [5.266, 7.322, 7.662], [7.841, 5.342, 6.305], [8.972, 10.65, 5.677], [6.241, 10.369, 6.804], [0.206, 4.713, 7.402], [8.231, 2.561, 7.324], [8.749, 6.136, 3.801], [1.948, 8.332, 8.31], [0.341, 8.556, 3.604], [10.52, 1.823, 8.291], [1.295, 3.737, 10.622], [9.383, 3.418, 4.946], [5.413, 9.766, 1.536], [0.525, 6.214, 2.119], [7.802, 6.811, 9.087], [5.445, 2.934, 6.334], [9.886, 9.572, 8.687], [10.683, 1.096, 0.374], [4.471, 9.542, 8.84], [0.931, 9.948, 5.986], [5.97, 6.728, 2.92], [1.99, 0.304, 9.302], [9.552, 3.778, 2.028], [8.897, 1.349, 2.678], [7.172, 9.368, 9.979], [0.867, 6.123, 4.881], [6.198, 4.046, 9.328]], "Sn": [[7.234, 9.692, 5.033], [4.469, 0.469, 2.611], [7.324, 5.409, 10.419], [4.653, 3.789, 4.635], [9.662, 7.498, 2.58], [4.835, 5.657, 1.62], [0.944, 6.596, 8.163], [10.472, 2.539, 3.527], [1.95, 5.344, 3.478], [4.456, 9.006, 6.772]], "Zn": [[9.639, 0.532, 9.502], [5.411, 2.894, 0.237], [10.377, 10.145, 4.467], [1.024, 10.022, 7.932], [2.112, 8.617, 2.549], [5.713, 8.035, 9.517], [9.984, 10.686, 1.85], [7.922, 4.649, 2.77], [3.634, 0.848, 8.468], [2.587, 3.131, 1.424], [4.838, 3.295, 8.117], [3.863, 6.045, 6.682], [5.224, 1.064, 5.779], [6.492, 8.431, 2.259], [7.253, 2.4, 8.925], [2.85, 9.012, 9.853], [7.139, 1.884, 3.14], [9.634, 3.642, 8.326], [1.709, 3.529, 6.649], [7.432, 3.496, 5.846], [6.721, 0.077, 0.532], [1.707, 0.267, 0.64], [2.811, 4.445, 9.572], [1.235, 2.146, 9.472], [7.083, 6.769, 7.315], [9.363, 8.97, 6.935], [1.218, 8.014, 5.451], [9.092, 2.401, 0.744], [9.808, 1.643, 6.424], [6.99, 6.469, 4.744], [6.331, 10.568, 8.698], [4.359, 7.339, 4.198]]}}, "run_times": ["r²SCAN response to a field in our DFT code, 4 runs (97 to 104 atoms): 26 to 35 s each on one H100."]}